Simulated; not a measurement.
{"formula": "NaLaCd2O4", "space_group": "I4/mmm", "property": "spin–orbit splittings at the band edges", "method": {"name": "r²SCAN with spin–orbit coupling", "program": "dft", "known_error": "In our tests on 11 semiconductors with no atom heavier than tellurium, r²SCAN's split-off energies were typically 5% under the measured ones (in Carrier and Wei, arXiv:cond-mat/0403409), while its gaps are usually too narrow, and its spin splittings have had only one test against measurement (Sakano et al., arXiv:1205.3005)."}, "notes": ["The bands, and so the gap, were made self-consistent with spin–orbit coupling, with no atom moved.", "The crystal has an inversion, which with time reversal keeps every level twofold, so no band's spins are split.", "The remaining notes are on the crystal's structure and ground state.", "The gap of an oxide of Zn, Cd, In or tetravalent Sn in r²SCAN is often half the real one."], "values": {"r²SCAN_gap_without_the_coupling_eV": 0.92, "r²SCAN_gap_with_the_coupling_eV": 0.87, "valence_top_at": "Γ", "conduction_bottom_at": "Γ", "valence_spin_splitting_meV": 0, "valence_spin_splitting_coefficient_α_eV_Å": 0, "conduction_spin_splitting_meV": 0, "conduction_spin_splitting_coefficient_α_eV_Å": 0}, "structure": {"cell": {"a": 4.807, "c": 9.693}, "sites": [["Na", "2a", 0, 0, 0], ["La", "2b", 0, 0, 0.5], ["Cd", "4d", 0, 0.5, 0.25], ["O", "4c", 0, 0.5, 0], ["O", "4e", 0, 0, 0.2489]], "relaxed_in": "r²SCAN", "starting_structure": "a calculated one from the Alexandria database"}, "ground_state": {"method": "r²SCAN", "program": "dft", "energy_above_hull_meV_per_atom": 34, "magnetic_order": "none"}, "notes_on_the_results": {"notes": ["Without the coupling, neither edge is a threefold level that lies clear of the other bands, so no split-off energy is given."]}, "run_times": {"this_property": ["r²SCAN+SOC single point with band energies (8 atoms, 128 k-points, with a search for the band edges over many further k-points): 10 s on 16 vCPUs (Intel Xeon)."]}}